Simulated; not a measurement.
{"step": "Co(CH2CHCH2)* → Co* + CH2CHCH2*", "face": "CoSi₂(111)", "about": "Part of a network of reactions for the thermal atomic layer deposition of CoSi2 on itself. The slab was cut from the crystal at rev-vdW-DF2's lattice (a = 5.349 Å), and is 10.7 Å thick, with its lowest 50% of atoms held and Si outermost. In rev-vdW-DF2 it had the lowest surface energy of 18 endings of 9 low-index faces that aren't polar, each in its smallest cell, at chemical potentials midway between those of the film's equilibria with its two neighbouring solids. In rev-vdW-DF2's tests of this slab with Cl, CO and an adatom, a finer k-mesh than the energies' moved an energy of adsorption by up to 0.02 eV (1.6%), a wider cell (where the site was the same) by 0.01 eV (1.2%), and more held layers by 0.09 eV (7.5%), where the percentages are of those energies' mean size.", "method": "Plane-wave PAW DFT in our DFT code. rev-vdW-DF2 made the structures and vibrations, from starts that learned potentials proposed, and r²SCAN+rVV10, optB88-vdW and RPBE are single points on those structures. optB88-vdW is close kin to rev-vdW-DF2, so their agreement shows little, and RPBE has no dispersion, so it binds large fragments too weakly. A star marks what is adsorbed. Each fragment is alone in its cell on a clean face, where a film that grows is crowded and rough. Energies are electronic, with no zero-point energy unless they say so. The slab is Co36Si72, with its lowest 54 atoms held, in a cell of 1.12 nm² by 27.5 Å, with a dipole correction. Its k-mesh is 2×2 shifted for structures and 3×3 shifted for energies, which are extrapolated from a Gaussian smearing of 0.2 eV. Each energy had a search for lower electronic states. rev-vdW-DF2's also tested for a magnet, and the other methods have spin only where it found one. Wavenumbers are with the slab held still, so by the reduced mass the stretch of a bond to one of its atoms is too low, by up to about half where that atom is much the lighter. Reactants and products are each at their lowest found, and apart, from runs that aren't among those timed here. Atoms count as bonded within 1.22 times the sum of their covalent radii plus 0.1 Å, and hollows of different stacking aren't told apart.", "search": "The learned potential PET-MAD began 32 scans, and refined the lowest, which it also tried at 24 other places. Another learned potential climbed from 32 copies of the lowest tops. DFT tried 2 of the lowest paths, and a lower one may exist. Moves between sites and conformers are taken to be faster than the step. One calculator jumped between all these structures, which is the likely cause of any warning on its trajectory's energy.", "known_errors": ["Against 15 barriers of small molecules on Ru, Rh, Ir and NiAl, derived from measurements (three are those of functionals that match molecular beams, one of them RPBE), the mean absolute error was 0.41 eV (46% of the mean size) in rev-vdW-DF2, 0.50 (55%) in r²SCAN+rVV10, 0.35 (39%) in optB88-vdW and 0.16 (18%) in RPBE. On average rev-vdW-DF2 put the 7 from the gas 0.56 eV (77%) too low, the 5 splittings on the surface 0.29 eV (31%) too low and the 3 recombinations 0.28 eV (22%) too high. In rev-vdW-DF2, 29 differences between them of over 0.2 eV (0.87 on average) were 58% off, and 86% had the right sign. So rev-vdW-DF2 missed our pass mark (0.2 eV and 25%, with differences under 50% off and 85% right in sign). RPBE met it. Trends between faces are barely tested. No measured case had a halogen, a precursor or a large ligand, or was on Mo or a silicide.", "In all 26 whole reactions that were checked against tabulated enthalpies (of metal halides, carbonyls and RuO₄), all four methods put the way from the gaseous precursor to the film too far uphill, by a mean 1.6 to 1.9 eV a molecule (47% to 57% of the mean size). Their spread doesn't show this error, and how it's shared among the steps is unknown.", "A random 162 steps were searched again on PET-MAD alone, about three times as hard and from another seed. In rev-vdW-DF2 its top was over 0.1 eV lower (about 14% of a typical barrier) in 24, and that much higher in 11. Only 10 of the lower ones were converged saddles that lead to the products, and those were at most 0.5 eV lower.", "As a test of the program alone, VASP made r²SCAN+rVV10 single points on the same structures for 1099 steps of smaller fragments without spin. Its barriers differed from our DFT code's by a mean 0.004 eV (0.6% of their mean size), and by at most 0.03."], "outcome": "The top is a saddle that was converged on DFT's forces, with a negative curvature along its mode. DFT relaxations from its two sides gave the structures before and after it. Those could stop at 0.05 eV/Å, so either may be a shelf and no true minimum.", "top_above_the_reactants_eV": {"rev-vdW-DF2": 0.94, "r²SCAN+rVV10": 0.77, "optB88-vdW": 0.84, "RPBE": 0.9, "range": "0.17 eV, 20% of their mean size (0.17 eV without RPBE)"}, "reaction_energy_eV": {"rev-vdW-DF2": 0.55, "r²SCAN+rVV10": 0.17, "optB88-vdW": 0.6, "RPBE": 0.67, "range": "0.50 eV, 101% of their mean size (0.43 eV without RPBE)", "signs": "agree"}, "rates": {"about": "By transition-state theory, at kT/h over the highest in free energy of the top and the two sides, with no tunnelling, diffusion or count of equivalent paths. Where two fragments meet, a constant is per site, and is to be multiplied by both coverages. The adsorbate's atoms vibrate harmonically on a rigid slab, with imaginary modes and those under 50 cm⁻¹ raised to that, which understates the entropy of what is loosely bound.", "°C": [200, 300, 400], "forward": {"rev-vdW-DF2_zero_point_change_to_the_top_eV": -0.04, "rev-vdW-DF2_prefactor_over_the_top_at_300_°C_per_s": "4.0e+12", "log10_rate_constant_per_s": {"rev-vdW-DF2": [3.0, 4.7, 5.9], "r²SCAN+rVV10": [4.8, 6.2, 7.2], "optB88-vdW": [4.0, 5.6, 6.7], "RPBE": [3.4, 5.1, 6.2], "range": [1.8, 1.5, 1.3], "range_without_RPBE": [1.8, 1.5, 1.3]}}, "backward": {"rev-vdW-DF2_zero_point_change_to_the_top_eV": -0.02, "rev-vdW-DF2_prefactor_over_the_top_at_300_°C_per_s": "2.7e+13", "log10_rate_constant_per_s": {"rev-vdW-DF2": [9.3, 10.1, 10.6], "r²SCAN+rVV10": [7.2, 8.3, 9.1], "optB88-vdW": [11.0, 11.5, 11.8], "RPBE": [11.1, 11.6, 11.9], "range": [3.9, 3.3, 2.8], "range_without_RPBE": [3.8, 3.2, 2.7]}}}, "in_rev-vdW-DF2": {"apart": {"Co(CH2CHCH2)*": "Co to 3 Co and 4 Si", "Co*": "Co to 3 Co and 4 Si", "CH2CHCH2*": "C to 1 Co and 1 Si; C to 1 Co; C to 1 Si"}, "along_the_path": {"before": {"eV_against_the_top_on_the_structures_mesh": -0.26, "parting_Co1–C2_Å": 2.03, "bonded": "Co to 3 Co and 4 Si; C to 1 Si"}, "top": {"eV_against_the_top_on_the_structures_mesh": 0.0, "parting_Co1–C2_Å": 2.85, "bonded": "Co to 3 Co and 4 Si; C to 1 Si"}, "after": {"eV_against_the_top_on_the_structures_mesh": -0.12, "parting_Co1–C2_Å": 3.81, "bonded": "Co to 3 Co and 4 Si; C to 1 Si"}}, "at_the_top": {"bonds_to_the_slab_Å": {"Co1–Si(s)": [2.25, 2.29, 2.29, 2.33], "Co1–Co(s)": [2.53, 2.56, 2.56], "C7–Si(s)": [1.98]}, "own_bonds_Å": {"C2–H3": 1.09, "C2–H4": 1.09, "C2–C5": 1.35, "C5–H6": 1.1, "C5–C7": 1.48, "C7–H8": 1.1, "C7–H9": 1.1}, "bader_charge_e": -0.66, "bader_charges_e": {"Co1": -0.15, "C2": -0.1, "H3": 0.03, "H4": 0.03, "C5": -0.01, "H6": 0.03, "C7": -0.55, "H8": 0.04, "H9": 0.02}, "work_function_eV": {"clean": 5.15, "with_it": 4.68}, "d_band_centre_of_the_bonded_atoms_when_clean_eV": -1.26, "moment_of_the_cell_μB": 1.01, "largest_move_of_a_slab_atom_Å": 0.21, "wavenumbers_cm-1": "46i 68 113 147 176 199 202 232 353 467 671 719 848 923 975 1019 1055 1177 1274 1368 1409 1565 2929 2987 3020 3036 3122", "structure_Å": "Co1 0.00 0.00 0.68; C2 -1.38 -0.94 2.99; H3 -1.77 0.07 3.07; H4 -0.39 -1.13 3.41; C5 -2.16 -1.96 2.56; H6 -1.74 -2.98 2.56; C7 -3.52 -1.83 2.02; H8 -4.21 -2.58 2.45; H9 -3.94 -0.82 2.19; Si(s) 0.09 0.05 -1.57; Co(s) -1.79 -1.03 -0.80; Co(s) 1.93 -1.05 -0.64; Co(s) 0.07 2.20 -0.63; Si(s) 0.05 -2.20 0.05; Si(s) -1.89 1.14 0.08; Si(s) 1.97 1.14 0.20; Si(s) -3.70 -2.12 0.07"}}, "run_times": ["a search for a fragment's poses with the learned potential PET-MAD (117 atoms): 966 s on 16 vCPUs (AMD EPYC).", "a search for a step's saddles with the learned potential PET-MAD (117 atoms): 2,632 s on 16 vCPUs (AMD EPYC).", "rev-vdW-DF2 search for a saddle and its ends in our DFT code, with the learned potential PET-MAD choosing the steps (117 atoms): 2,124 s on 16 vCPUs (AMD EPYC).", "rev-vdW-DF2 relaxation of a slab in our DFT code (108 atoms): 32 s on 16 vCPUs (AMD EPYC).", "rev-vdW-DF2 single point on a slab in our DFT code, with a search for lower electronic states, 2 runs (108 atoms): 19 to 245 s each on 16 vCPUs (AMD EPYC).", "r²SCAN+rVV10 single point on a slab in our DFT code, with a search for lower electronic states (108 atoms): 115 s on 16 vCPUs (AMD EPYC).", "optB88-vdW single point on a slab in our DFT code, with a search for lower electronic states (108 atoms): 45 s on 16 vCPUs (AMD EPYC).", "RPBE single point on a slab in our DFT code, with a search for lower electronic states (108 atoms): 34 s on 16 vCPUs (AMD EPYC).", "searches for saddles and their ends with a learned potential, and not DFT (117 atoms): 29 s on one shared H100.", "rev-vdW-DF2 single point on a slab in our DFT code, with a search for lower electronic states (117 atoms): 186 s on 32 vCPUs (AMD EPYC).", "r²SCAN+rVV10 single point on a slab in our DFT code, with a search for lower electronic states (117 atoms): 268 s on 32 vCPUs (AMD EPYC).", "optB88-vdW single point on a slab in our DFT code, with a search for lower electronic states (117 atoms): 234 s on 32 vCPUs (AMD EPYC).", "RPBE single point on a slab in our DFT code, with a search for lower electronic states (117 atoms): 165 s on 32 vCPUs (AMD EPYC).", "rev-vdW-DF2 force constants of an adsorbate by finite differences in our DFT code, 2 runs (117 atoms): 885 to 1,052 s each on 16 vCPUs (AMD EPYC)."]}